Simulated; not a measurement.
{"formula": "V2O3", "space_group": "C2/c", "property": "infrared spectrum", "method": {"name": "PBEsol+U (U = 2.4 eV on V), from the harmonic vibrations at Γ and the Born charges", "program": "dft", "known_error": "In our tests of r²SCAN on 200 measured infrared and Raman lines of 41 crystals, half of the frequencies were within 1.6% and nine in ten within 7%, soft ones worst, but no intensity was compared with a measurement; none of those tests was in PBEsol+U."}, "notes": ["By symmetry, the optical modes are 7Ag + 8Bg, seen in Raman spectra alone; and 6Au + 6Bu, seen in infrared spectra alone.", "The lines are at their harmonic, transverse frequencies. Stability away from Γ wasn't calculated. Only some are described one by one, mostly the strongest. Intensities are areas, averaged over directions and for a mole of the formula as it's written. A relative one has the largest as 100, and is null where symmetry forbids the line. Brackets give the direction of the field that is absorbed. Only the main shares of the kinetic energy are given. A line with no motion named may still stretch bonds.", "The remaining notes are on the crystal's structure and ground state.", "In our tests on oxides, the gap in r²SCAN with a U missed measured ones by 0.5 eV on average, and was about as often too wide as too narrow.", "r²SCAN+U can choose the wrong magnetic order, or give one to a crystal that really has none.", "With a U, an order of the d orbitals can distort a crystal far more than it really does."], "caution": "The crystal's structure or ground state is in some doubt; see the notes after the results.", "values": {"infrared_active_lines": 12, "strongest_line_cm-1": 447, "its_intensity_km_per_mol": 1399, "total_intensity_km_per_mol": 5079, "highest_polar_longitudinal_frequency_cm-1": 691, "lines": [{"frequency_cm-1": 213, "symmetry": "Bg", "relative_intensity": null, "raman_active": true, "kinetic_energy": "V 90%"}, {"frequency_cm-1": 332, "symmetry": "Bu (⊥ b)", "relative_intensity": 17, "raman_active": false, "kinetic_energy": "O 76%, V 24%"}, {"frequency_cm-1": 348, "symmetry": "Bu (⊥ b)", "relative_intensity": 36, "raman_active": false, "kinetic_energy": "O 80%, V 20%"}, {"frequency_cm-1": 356, "symmetry": "Au (∥ b)", "relative_intensity": 4, "raman_active": false, "kinetic_energy": "O 72%, V 28%"}, {"frequency_cm-1": 447, "symmetry": "Bu (⊥ b)", "relative_intensity": 100, "raman_active": false, "kinetic_energy": "O 78%, V 22%", "motion": "stretches V–O"}, {"frequency_cm-1": 466, "symmetry": "Bu (⊥ b)", "relative_intensity": 43, "raman_active": false, "kinetic_energy": "O 93%", "motion": "stretches V–O"}, {"frequency_cm-1": 492, "symmetry": "Au (∥ b)", "relative_intensity": 77, "raman_active": false, "kinetic_energy": "O 73%, V 27%", "motion": "stretches V–O"}, {"frequency_cm-1": 539, "symmetry": "Bu (⊥ b)", "relative_intensity": 71, "raman_active": false, "kinetic_energy": "O 91%", "motion": "stretches V–O"}, {"frequency_cm-1": 550, "symmetry": "Au (∥ b)", "relative_intensity": 10, "raman_active": false, "kinetic_energy": "O 94%", "motion": "stretches V–O"}, {"frequency_cm-1": 645, "symmetry": "Bg", "relative_intensity": null, "raman_active": true, "kinetic_energy": "O 100%", "motion": "stretches V–O"}], "all_absorbing_lines_cm-1": [250, 288, 332, 348, 356, 423, 447, 466, 492, 539, 550, 602], "their_relative_intensities": [1, 0, 17, 36, 4, 1, 100, 43, 77, 71, 10, 1]}, "structure": {"cell": {"a": 8.631, "b": 5.074, "c": 5.545, "beta": 123.34}, "sites": [["V", "8f", 0.0955, 0.2469, 0.0482], ["O", "4e", 0, 0.0696, 0.25], ["O", "8f", 0.1527, 0.4, 0.7579]], "relaxed_in": "r²SCAN+U (U = 1 eV on V)", "starting_structure": "a measured one from the Crystallography Open Database"}, "ground_state": {"method": "r²SCAN+U", "program": "dft", "energy_above_hull_meV_per_atom": 0, "magnetic_order": "antiferromagnetic", "kind_of_order_is_decided_in_this_method": false}, "notes_on_the_results": {"notes": ["Perturbation theory here doesn't take r²SCAN+U with spin, so the crystal was relaxed again in PBEsol+U, with a U of 2.4 eV on V. These results are for that crystal, and the structure that is given is the one from which it began. The new cell is 1.0% smaller, and its gap on the k-mesh is 0.71 eV.", "The Born charges, as means over directions and each element's atoms, are 3.59 for V and −2.40 for O.", "The remaining notes are on the crystal's structure and ground state.", "The crystal's relaxation began in space group R-3c with 10 atoms in the primitive cell, and didn't keep that symmetry.", "The magnetic order is undecided, since the states that were compared may fill their orbitals differently.", "Against the structure on which the magnetic orders were first compared, the lowest one's relaxation strains the crystal by up to 2.5% and shifts atoms by up to 0.07 Å."]}, "run_times": {"this_property": ["PBEsol+U single point, 4 runs (20 atoms, spin-polarised): from 9 s (36 k-points, light settings) to 25 s (48 k-points) on 4 vCPUs (AMD EPYC), summing to 68 s.", "PBEsol+U single point, 2 runs (20 atoms, spin-polarised): 17 s (200 k-points) and 49 s (256 k-points) on 16 vCPUs.", "PBEsol+U search for the lowest filling of the orbitals, 2 runs (20 atoms, 18 k-points, spin-polarised, light settings): 7 to 44 s each on 4 vCPUs (AMD EPYC).", "PBEsol+U relaxation (20 atoms, 96 k-points, spin-polarised, 6 steps): 41 s on 16 vCPUs (AMD EPYC).", "PBEsol+U single point with band energies, 2 runs (20 atoms, 200 k-points, spin-polarised): 13 s (bands at 33 k-points) and 39 s (bands at 194 k-points) on 16 vCPUs (AMD EPYC).", "PBEsol+U DFPT Γ-point phonons, permittivity and Born charges with their ground state (20 atoms, 120 k-points, 640-point k-mesh for the field's response in a reduced basis, spin-polarised): 32 min on 32 vCPUs (Intel Xeon).", "Together these used 18 vCPU-hours."]}}